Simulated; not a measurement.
{"formula": "Fe3Ir", "space_group": "R-3m", "property": "relaxed structure and formation energy", "method": {"name": "r²SCAN", "program": "dft", "known_error": "On magnetic metals in our tests, it missed measured formation enthalpies by 0.08 eV per atom and volumes by 2% on average. Its competing phases and elements may have used any of our builds. Put on one zero, their energies agreed within 0.13 meV per atom in nine of ten, but about one magnetic run in fifty ended in another state."}, "notes": ["A learned potential took the relaxation's first steps, and DFT finished it. No distortion of lower symmetry was looked for, except any that an order of spins or orbitals brings, so the crystal may be unstable against one.", "The values with spin–orbit coupling rest on a further run, with no atom moved and the spins started along c. All the others leave it out.", "The hull is built from a list of measured and predicted phases of these elements, in the same method. Most of those were relaxed by a learned potential and then loosely by DFT, which in a few left the potential's cell as it was.", "In our tests the cohesive energies of 22 transition metals missed by 0.4 eV per atom on average, and a compound carries its elements' errors in proportion.", "The states at the Fermi level are averaged over about 0.1 eV.", "The formation energy is relative to ferromagnetic bcc Fe and fcc Ir.", "r²SCAN puts the magnetic metals Cr, Fe and Co too low in energy beside many of their compounds, so one that has been made can seem unstable, most of all where that element is among its competing phases. In our tests, the formation energies of CoSb, Co₂P, Zr₂Co, HfCo₂, FeGe, FeSi and Cr₃Si lay about 0.1 to 0.2 eV per atom above measured ones, but those of Pt's alloys with Cr or Fe (CrPt₃, FePt, FePt₃ and Fe₃Pt) lay about as far below.", "The magnetic orders were compared without spin–orbit coupling, which is strong on Ir, and can change which is lowest.", "r²SCAN can give a metal moments that are too large, or that the real one lacks, and can choose the wrong order."], "structure": {"cell": {"a": 8.215, "c": 2.633}, "sites": [["Fe", "9d", 0.5, 0, 0.5], ["Ir", "3b", 0, 0, 0.5]], "relaxed_in": "r²SCAN", "before_relaxation": {"source": "a calculated one from the Alexandria database", "space_group": "R-3m", "cell": {"a": 8.278, "c": 2.612}, "sites": [["Fe", "9d", 0.5, 0, 0.5], ["Ir", "3b", 0, 0, 0.5]]}}, "values": {"formation_energy_eV_per_atom": -0.107, "energy_above_hull_meV_per_atom": 57, "cohesive_energy_eV_per_atom": 5.39, "band_gap_eV": 0.0, "states_at_fermi_level_per_eV_per_atom": 0.39, "unenhanced_sommerfeld_coefficient_mJ_per_K2_per_mol_of_atoms": 0.92, "density_g_per_cm3": 11.65, "volume_Å3_per_atom": 12.82, "magnetic_order": "ferromagnetic", "kind_of_order_is_decided_in_this_method": true, "net_moment_μB_per_formula_unit": 9.5, "formation_energy_with_spin_orbit_eV_per_atom": -0.107, "band_gap_with_spin_orbit_eV": 0.0, "states_at_fermi_level_with_spin_orbit_per_eV_per_atom": 0.41, "dimensions_of_bonding": 3, "is_polar": false, "nearest_neighbours_Å": {"Fe–Fe": 2.53, "Fe–Ir": 2.53}, "neighbours": {"Fe": "10 Fe (4 at 2.53, 2 at 2.63 and 4 at 2.95 Å) and 4 Ir (2 at 2.53 and 2 at 2.95 Å)", "Ir": "12 Fe (6 at 2.53 and 6 at 2.95 Å) and 2 Ir at 2.63 Å"}, "lowest_mixture_of_other_formulas": [{"formula": "Fe13Ir3", "space_group": "P4/mmm", "share_of_atoms": 0.8, "formation_energy_eV_per_atom": -0.133, "structure_is_by_analogy": true}, {"formula": "FeIr", "space_group": "Pm-3m", "share_of_atoms": 0.2, "formation_energy_eV_per_atom": -0.2, "structure_is_by_analogy": true}], "energy_above_that_mixture_meV_per_atom": 40}, "notes_on_the_results": {"notes": ["The crystal lies 57 meV per atom above another structure of this formula, one built by analogy with a form of Fe₃Co, in space group P4/mmm. That structure has a formation energy of −0.164 eV per atom and 12.7 Å³ per atom, and is listed with 4 atoms in its primitive cell. On its own mesh of k-points, that structure's gap is zero in r²SCAN."]}, "run_times": {"relaxation_and_ground_state": ["The learned potential PET-OMat, first guess at the structure, which DFT may not use (4 atoms): 9 s on 4 vCPUs (AMD EPYC).", "r²SCAN single point, 5 runs: from 3 s (4 atoms, 1,024 k-points, light settings) to 11 s (8 atoms, 8×8×8 k-mesh, spin-polarised, light settings) on 4 vCPUs (AMD EPYC), summing to 33 s.", "r²SCAN single point, 7 runs (spin-polarised): from 9 s (8 atoms, 512 k-points, light settings) to 18 s (8 atoms, 900 k-points) on 16 vCPUs (AMD EPYC), summing to 89 s.", "r²SCAN relaxation (4 atoms, 896 k-points, spin-polarised, 7 steps): 17 s on 4 vCPUs (AMD EPYC).", "r²SCAN relaxation, 5 runs (spin-polarised): from 20 s (4 atoms, 4,394 k-points, 7 steps) to 48 s (8 atoms, 448 k-points, 17 steps) on 16 vCPUs (AMD EPYC), summing to 2.6 min.", "r²SCAN single point (4 atoms, 1,024 k-points, spin-polarised, light settings): 38 s on 4 vCPUs (AMD EPYC).", "r²SCAN single point with band energies (4 atoms, 4,394 k-points, bands at 476 k-points, spin-polarised): 15 s on 16 vCPUs (AMD EPYC).", "r²SCAN single point with density of states (4 atoms, 3,456 k-points, spin-polarised): 11 s on 16 vCPUs (AMD EPYC).", "r²SCAN+SOC single point with density of states (4 atoms, 3,456 k-points): 25 s on 16 vCPUs (AMD EPYC).", "Together these used 85 vCPU-minutes."]}}